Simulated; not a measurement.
{"formula": "Ba2CaPt4Sn3", "space_group": "P-4m2", "property": "optical response and colour of a metal", "method": {"name": "r²SCAN", "program": "dft", "known_error": "In our tests on 21 metals, its reflectance near 633 nm missed the measured one by 4 percentage points in the median, but by 19 to 28 in copper, TiN and AuAl₂, and in an earlier test by 38 in VN."}, "notes": ["The spectrum is that of independent particles, without local fields or spin–orbit coupling. The free electrons' damping isn't calculated, but taken as 0.1 eV. The transitions between bands are smeared by 0.1 eV, and their lifetimes, which would smooth peaks and dips, are left out.", "A reflectance is a flat surface's at normal incidence, and the colour is that of its mirror reflection in daylight. They and ε are means over polarisations. The film is free-standing and has that mean ε, and the sunlight is AM1.5G. The sphere is far smaller than the wavelength, and a value for a range is a mean over photon energy. The dip is the lowest clear local minimum from 390 to 750 nm, and its place is only rough.", "The lowest plasmon is taken as the first energy at which ε₁ rises through zero with an ε₂ under 2, or under 5 if that zero is sharp. The strongest peak of energy loss can lie far higher. Over 8 eV ε₁ often grazes zero, so the plasmon can be many eV wide, and another zero could have counted. Its energy hasn't been tested against measurement."], "structure": {"cell": {"a": 4.745, "c": 11.086}, "sites": [["Ba", "2g", 0, 0.5, 0.2633], ["Ca", "1a", 0, 0, 0], ["Pt", "1c", 0.5, 0.5, 0.5], ["Pt", "1d", 0, 0, 0.5], ["Pt", "2g", 0, 0.5, 0.8595], ["Sn", "1b", 0.5, 0.5, 0], ["Sn", "2g", 0, 0.5, 0.6162]], "relaxed_in": "r²SCAN", "starting_structure": "a calculated one from the Alexandria database"}, "values": {"unscreened_plasma_energy_of_free_electrons_eV": 3.43, "least_unscreened_plasma_energy_over_polarisations_eV": 2.73, "polarisation_of_plasmon_and_onset": "across c", "lowest_plasmon_eV": 11.71, "interband_onset_eV": null, "reflectance_percent": {"450 nm": 33, "550 nm": 46, "633 nm": 59, "650 nm": 60}, "permittivity_at_633_nm": {"ε1": -6.0, "ε2": 12}, "dip_in_reflectance": {"wavelength_nm": 460, "reflectance_percent": 33}, "interband_ε2": {"0.5 eV": 71, "0.75 eV": 44, "1 eV": 21, "1.25 eV": 16, "1.5 eV": 18, "2 eV": 11, "3 eV": 9.9, "5 eV": 5.6}, "plasmonic_quality_−ε1/ε2_at_633_nm": 0.5, "colour_CIELAB": {"L*": 75, "a*": 6, "b*": 16, "C*": 17}, "sunlight_absorbed_by_an_opaque_piece_percent": 45, "daylight_through_a_10_nm_film_percent": 44, "width_of_hyperbolic_range_eV": 0.0, "absorption_of_a_small_sphere_in_water_um2_per_um3": {"400 to 700 nm": 24, "700 to 1350 nm": 7.5}, "mean_interband_ε2_from_800_to_2500_nm": 30}, "ground_state": {"method": "r²SCAN", "program": "dft", "energy_above_hull_meV_per_atom": 69, "magnetic_order": "none"}, "notes_on_the_results": {"notes": ["The free electrons' plasma energy is 3.43 eV (3.7 across c and 2.7 along c). The plasmon is given for light polarised across c, where the crystal conducts best. That polarisation's ε₁ first rises through zero at 1.37 eV, but with an ε₂ of 10 that is too damped to count as a plasmon. The lowest zero that is sharp, or has little loss, is the plasmon at 11.71 eV.", "Up to 8 eV, the mean ε₂ of the transitions between bands has a local peak of 9.9 at 3.0 eV. For light polarised across c, the ε₂ of the transitions between bands is already over 1 at 0.3 eV, the lowest energy that is looked at, so no onset is given. A clear window, in which it stays under 1 just above the plasmon, is looked for only where the plasmon lies under 5 eV.", "At 633 nm, by axis, ε is −3.4 + 13i across c and −11 + 9.4i along c. Depending on the polarisation, it reflects 53% across c and 71% along c, a contrast of 18 points.", "Between 0.5 and 5 eV, a small sphere of it in water absorbs with its most prominent peak at 2.38 eV, where its cross-section for each volume is 31 μm² per μm³ and ε is −2.4 + 5.1i for the polarisation that absorbs most. By 5 eV that cross-section has risen further, to 68. The sphere's plasmon needs ε₁ near −3.5 and a small ε₂.", "From 6.50 eV to 7.16 eV, ε₁ is negative for one polarisation and positive for another, and that is the widest of several such stretches. But to count as hyperbolic it has to be larger in size than ε₂ in both, and no such range is 0.05 eV wide. Within that stretch it comes nearest at 6.96 eV, where ε is −0.35 + 4.5i across c and 0.49 + 4.4i along c."]}, "run_times": {"this_property": ["r²SCAN single point with independent-particle optics (10 atoms, 256 k-points, 128-point k-mesh for the optics, 181 bands, k·p interpolation between the k-points): 2.8 min on 4 vCPUs (AMD EPYC)."]}}